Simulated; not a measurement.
{"formula": "Nd4Al2O9", "space_group": "P2_1/c", "property": "effective masses", "method": {"name": "r²SCAN without spin–orbit coupling or phonons, as the bare bands' conductivity masses, averaged over each edge's carriers at 300 K", "program": "Our DFT code and BoltzTraP2 26.3.1"}, "notes": ["A carrier's mass is the harmonic mean over directions.", "The distance to the next band is the least at one k-point, among the states within 0.1 eV of the edge.", "Real 4f levels, which are left out, can lie within the gap, and then take the place of a band edge.", "The remaining notes are on the crystal's structure and ground state.", "Nd is calculated as trivalent, with its 4f electrons held in the core, so their moment and levels are left out. Its PAW file is pslibrary's, regenerated with an added f projector that was set by agreement with VASP.", "The gap in r²SCAN is usually too narrow, but the 4f levels that are left out, above all Pr's and Tb's, can really lie inside a wide gap, and make the real one narrower still."], "caution": "Some of these results are doubtful; see the notes after them.", "structure": {"cell": {"a": 7.76, "b": 10.898, "c": 11.36, "beta": 109.46}, "sites": [["Nd", "4e", 0.0246, 0.1004, 0.289], ["Nd", "4e", 0.1662, 0.6248, 0.571], ["Nd", "4e", 0.3351, 0.1226, 0.9127], ["Nd", "4e", 0.473, 0.5846, 0.188], ["Al", "4e", 0.1518, 0.1905, 0.6199], ["Al", "4e", 0.2759, 0.6925, 0.8707], ["O", "4e", 0.0651, 0.7414, 0.8816], ["O", "4e", 0.0675, 0.0087, 0.8965], ["O", "4e", 0.1403, 0.2287, 0.4685], ["O", "4e", 0.2019, 0.0392, 0.6743], ["O", "4e", 0.268, 0.7226, 0.2366], ["O", "4e", 0.2819, 0.2201, 0.2472], ["O", "4e", 0.2819, 0.5374, 0.8343], ["O", "4e", 0.4188, 0.7348, 0.0187], ["O", "4e", 0.4238, 0.0037, 0.1068]], "relaxed_in": "r²SCAN", "starting_structure": "a calculated one from the Materials Project"}, "values": {"electron_mass_mₑ": 0.55, "electron_masses_by_direction_mₑ": {"at 18° from [101]": 0.52, "across that direction": 0.56}, "electron_density_of_states_mass_mₑ": 0.53, "effective_density_of_conduction_states_at_300_K_per_cm3": 9.7e+18, "conduction_bottom_at": "Γ", "distance_to_the_next_conduction_band_eV": 0.72, "hole_mass_mₑ": 6.5, "hole_masses_by_direction_mₑ": {"along b": 4.1, "at 21° from [101]": 8.0, "along [10−1]": 11}, "hole_density_of_states_mass_mₑ": 6.4, "effective_density_of_valence_states_at_300_K_per_cm3": 4.1e+20, "valence_top_at": "Γ", "distance_to_the_next_valence_band_eV": 0.0}, "ground_state": {"method": "r²SCAN", "program": "our DFT code", "energy_above_hull_meV_per_atom": 23, "magnetic_order_without_4f_moments": "none"}, "notes_on_the_results": {"on_the_method": {"known_error": "We have no test on bands as narrow as its holes', whose masses depend strongly on the functional, and whose real carriers often hop as small polarons."}}, "run_times": {"this_property": ["Our DFT code, r²SCAN single point with band energies, 5 runs (60 atoms, 12 k-points): from 23 s (bands at 24 k-points) to 4.1 min (bands at 320 k-points) on 16 vCPUs (AMD EPYC), summing to 11 min.", "BoltzTraP2, band interpolation and Boltzmann transport (60 atoms, 20 bands, 344 irreducible k-points): 5 s on 4 vCPUs (AMD EPYC).", "Together these used 2.9 vCPU-hours."]}}